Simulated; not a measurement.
{"formula": "PuCoGa", "space_group": "P-62m", "property": "Bader charges", "method": {"name": "r²SCAN, with Bader's analysis of the density", "program": "our DFT code", "known_error": "In our tests on over 100 crystals, our DFT code's and VASP's mean charges of an element differed by 0.01 e in the median, and by about 0.3 e at most, in perchlorates, where our DFT code's match a calculation with all the electrons."}, "notes": ["Sites are numbered by element in the order of the structure's list, and are given only where an element's atoms differ by 0.05 e or more.", "A Bader charge is not an oxidation state: in a salt it's usually smaller, and in an alloy it also counts how the atoms share the space.", "Our own script averages the atoms' charges, and gives any maximum of the density on a bond between two like atoms of a non-metal or metalloid to those atoms.", "Electrons between the atoms, as in an electride, count as an atom's unless the density has a maximum there.", "The values leave out spin–orbit coupling.", "The remaining notes are on the crystal's structure and ground state.", "r²SCAN puts the magnetic metals Cr, Fe and Co too low in energy beside many of their compounds, so one that has been made can seem unstable, most of all where that element is among its competing phases.", "A partly filled 5f shell has several states in r²SCAN, and a calculation can end in one that is up to 0.1 eV per atom above the lowest, with another gap and another ranking of the magnetic orders. In our tests, r²SCAN's volumes for metals with moments on plutonium ran from 6% too small to 10% too large.", "The ground state's moments on plutonium are the spins alone, without the orbital moments that spin–orbit coupling brings. The real moments on plutonium, and their order, may be quite different, and in many such metals they vanish.", "DFT can miss strong correlation in the 5f bands of plutonium, so the real states at the Fermi level may be quite different.", "r²SCAN can give a metal moments that are too large, or that the real one lacks, and can choose the wrong order."], "caution": "The crystal's structure or ground state is in some doubt; see the notes after the results.", "structure": {"cell": {"a": 6.713, "c": 3.989}, "sites": [["Pu", "3f", 0.4196, 0, 0], ["Co", "1a", 0, 0, 0], ["Co", "2d", "1/3", "2/3", 0.5], ["Ga", "3g", 0.7664, 0, 0.5]], "relaxed_in": "r²SCAN", "starting_structure": "a calculated one from the Open Quantum Materials Database"}, "values": {"mean_charges_e": {"Pu": 1.03, "Co": -0.75, "Ga": -0.28}, "charges_of_unlike_sites_e": {"Co1": -0.7, "Co2": -0.77}, "mean_basin_volumes_Å3": {"Pu": 20.2, "Co": 15.5, "Ga": 16.2}}, "ground_state": {"method": "r²SCAN", "program": "our DFT code", "energy_above_hull_meV_per_atom": 20, "magnetic_order": "ferrimagnetic"}, "notes_on_the_results": {"notes": ["The remaining notes are on the crystal's structure and ground state.", "The crystal lies 20 meV per atom above another structure of this formula, one built by analogy with a form of CeCoGa, in space group C2/m.", "A distortion to a lower symmetry strains the crystal by up to 0.8% and shifts atoms by up to 0.06 Å, which is averaged out in the structure that is given."]}, "run_times": {"this_property": ["Our DFT code, r²SCAN single point with Bader charges, with its SCF unconverged (18 atoms, 512 k-points, spin-polarised): 25 min on 16 vCPUs (AMD EPYC).", "Our DFT code, r²SCAN single point with Bader charges (18 atoms, 512 k-points, spin-polarised): 33 min on 32 vCPUs (Intel Xeon).", "Together these used 24 vCPU-hours."]}}